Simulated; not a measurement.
{"formula": "ScZn8", "space_group": "I4/mmm", "property": "optical response and colour of a metal", "method": {"name": "r²SCAN", "program": "dft", "known_error": "In our tests on 21 metals, its reflectance near 633 nm missed the measured one by 4 percentage points in the median, but by 19 to 28 in copper, TiN and AuAl₂, and in an earlier test by 38 in VN."}, "notes": ["The spectrum is that of independent particles, without local fields or spin–orbit coupling. The free electrons' damping isn't calculated, but taken as 0.1 eV. The transitions between bands are smeared by 0.1 eV, and their lifetimes, which would smooth peaks and dips, are left out.", "A reflectance is a flat surface's at normal incidence, and the colour is that of its mirror reflection in daylight. They and ε are means over polarisations. The film is free-standing and has that mean ε, and the sunlight is AM1.5G. The sphere is far smaller than the wavelength, and a value for a range is a mean over photon energy.", "The lowest plasmon is taken as the first energy at which ε₁ rises through zero with an ε₂ under 2, or under 5 if that zero is sharp. The strongest peak of energy loss can lie far higher. Over 8 eV ε₁ often grazes zero, so the plasmon can be many eV wide, and another zero could have counted. Its energy hasn't been tested against measurement."], "values": {"unscreened_plasma_energy_of_free_electrons_eV": 5.63, "least_unscreened_plasma_energy_over_polarisations_eV": 4.95, "polarisation_of_plasmon_and_onset": "along c", "lowest_plasmon_eV": 12.83, "interband_onset_eV": null, "reflectance_percent": {"450 nm": 68, "550 nm": 71, "633 nm": 75, "650 nm": 76}, "permittivity_at_633_nm": {"ε1": -23, "ε2": 28}, "interband_ε2": {"0.5 eV": 55, "0.75 eV": 70, "1 eV": 81, "1.25 eV": 65, "1.5 eV": 52, "2 eV": 26, "3 eV": 16, "5 eV": 4.6}, "plasmonic_quality_−ε1/ε2_at_633_nm": 0.82, "colour_CIELAB": {"L*": 88, "a*": 2, "b*": 2, "C*": 3}, "sunlight_absorbed_by_an_opaque_piece_percent": 26, "daylight_through_a_10_nm_film_percent": 15, "width_of_hyperbolic_range_eV": 0.0, "absorption_of_a_small_sphere_in_water_um2_per_um3": {"400 to 700 nm": 9.8, "700 to 1350 nm": 2.3}, "mean_interband_ε2_from_800_to_2500_nm": 66}, "structure": {"cell": {"a": 8.23, "c": 4.004}, "sites": [["Sc", "2a", 0, 0, 0], ["Zn", "8h", 0.3249, 0.3249, 0], ["Zn", "8i", 0.3416, 0, 0]], "relaxed_in": "r²SCAN", "starting_structure": "a calculated one from the Alexandria database"}, "ground_state": {"method": "r²SCAN", "program": "dft", "energy_above_hull_meV_per_atom": 89, "magnetic_order": "none"}, "notes_on_the_results": {"notes": ["The free electrons' plasma energy is 5.63 eV (5.0 across c and 6.8 along c). The plasmon is given for light polarised along c, where the crystal conducts best. With the transitions between bands, the lowest plasmon lies at 12.83 eV, where that polarisation's ε₁ rises through zero and ε₂, with the free electrons' part, is 0.55.", "Up to 8 eV, the mean ε₂ of the transitions between bands has a local peak of 84 at 0.9 eV. For light polarised along c, the ε₂ of the transitions between bands is already over 1 at 0.3 eV, the lowest energy that is looked at, so no onset is given. A clear window, in which it stays under 1 just above the plasmon, is looked for only where the plasmon lies under 5 eV.", "At 633 nm, depending on the polarisation, it reflects 78% across c and 70% along c, a contrast of 7 points by the unrounded values.", "The absorption of a small sphere of it in water has no strong, clear peak between 0.5 and 5 eV, but rises to 65 μm² per μm³ by 5 eV. The sphere's plasmon needs ε₁ near −3.5 and a small ε₂.", "From 0.59 eV to 1.00 eV, ε₁ is negative for one polarisation and positive for another. But to count as hyperbolic it has to be larger in size than ε₂ in both, and no such range is 0.05 eV wide. Within that stretch it comes nearest at 0.75 eV, where ε is 25 + 85i across c and −39 + 64i along c."]}, "run_times": {"this_property": ["r²SCAN single point with independent-particle optics (9 atoms, 648 k-points, 103 bands, k·p interpolation between the k-points): 1.7 min on 4 vCPUs (AMD EPYC)."]}}